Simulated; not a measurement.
{"formula": "Rb3I2Br", "space_group": "P-3m1", "property": "band gap", "method": {"name": "HSE06, without phonons or spin–orbit coupling, but for the values that name the coupling", "program": "dft"}, "notes": ["The change that spin–orbit coupling makes to the gap is from HSE06 made self-consistent with it."], "values": {"band_gap_eV": 4.88, "gap_type": "direct", "valence_top_at": "Γ", "conduction_bottom_at": "Γ", "least_direct_gap_eV": 4.88, "band_gap_with_spin_orbit_eV": 4.55, "least_direct_gap_with_spin_orbit_eV": 4.55}, "structure": {"cell": {"a": 5.052, "c": 12.388}, "sites": [["Rb", "1a", 0, 0, 0], ["Rb", "2d", "1/3", "2/3", 0.3493], ["I", "2d", "1/3", "2/3", 0.8251], ["Br", "1b", 0, 0, 0.5]], "relaxed_in": "r²SCAN+rVV10", "starting_structure": "a calculated one from the Open Quantum Materials Database"}, "ground_state": {"method": "r²SCAN+rVV10", "program": "dft", "energy_above_hull_meV_per_atom": 5, "band_gap_eV": 4.35, "band_gap_with_spin_orbit_eV": 4.05, "magnetic_order": "none"}, "notes_on_the_results": {"on_the_method": {"known_error": "In our tests on ten ionic halides to which it gave 4 to 6 eV, HSE06 was 1.1 to 2.6 eV narrower than the measured band gap."}}, "run_times": {"this_property": ["HSE06 single point with band energies (6 atoms, 36 k-points, bands at 3 k-points): 10 s on 16 vCPUs (AMD EPYC).", "HSE06 single point (6 atoms, 36 k-points): 6 s on 16 vCPUs (AMD EPYC).", "HSE06+SOC single point (6 atoms, 36 k-points): 30 s on 16 vCPUs (AMD EPYC).", "Together these used 12 vCPU-minutes."]}}